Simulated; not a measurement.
{"formula": "In3Ga3Sn", "space_group": "P6_3/m", "property": "plasma frequency and Fermi velocity", "method": {"name": "r²SCAN", "program": "The DFT code and BoltzTraP2 26.3.1", "known_error": "In our tests on 28 metals, its plasma frequencies missed the measured ones by 13% in the median and were mostly too high, most of all in the magnets Fe and FeSn, at 1.7 and 2.6 times the measured."}, "notes": ["BoltzTraP2 interpolated the bands from 11664 irreducible k-points. The sums over the Fermi surface are at 300 K, without spin–orbit coupling. The plasma frequency is Drude's, unscreened. All electrons are taken to have one mean free path λ, which isn't calculated. Correlations that make electrons heavier are left out.", "The remaining notes are on the crystal's structure and ground state.", "r²SCAN puts grey tin, the reference for Sn, about 0.1 eV per atom too far below white tin, the metal (against the real difference in Mehl et al., arXiv:2010.07168). So a metal's formation energy can be about 0.1 eV too high for each Sn atom, as our fit to measured intermetallics also finds, with a wide scatter. That changes its energy above the hull only where elemental Sn is a competing phase."], "caution": "The crystal's structure or ground state is in some doubt; see the notes after the results.", "structure": {"cell": {"a": 8.468, "c": 5.243}, "sites": [["In", "6h", 0.4496, 0.0904, 0.25], ["Ga", "6h", 0.0435, 0.8329, 0.25], ["Sn", "2c", "1/3", "2/3", 0.25]], "relaxed_in": "r²SCAN", "starting_structure": "a calculated one from the Alexandria database"}, "values": {"plasma_frequency_eV": 7.99, "rms_fermi_velocity_1e5_m_per_s": 11.5, "resistivity_times_mean_free_path_1e-16_ohm_m2": 9.4, "lowest_plasma_frequency_eV": 7.52, "highest_plasma_frequency_eV": 8.85, "resistivity_times_mean_free_path_along_best_axis_1e-16_ohm_m2": 7.88, "resistivity_times_mean_free_path_along_worst_axis_1e-16_ohm_m2": 10.4}, "ground_state": {"method": "r²SCAN", "program": "dft", "energy_above_hull_meV_per_atom": 136, "magnetic_order": "none"}, "notes_on_the_results": {"notes": ["The plasma frequency is 7.52 eV in the ab plane and 8.85 along c, with a root mean square of 7.99. On their own k-mesh, these sums have 0.43 states per eV and atom at the Fermi level.", "The resistivity times λ is 10.4 × 10⁻¹⁶ Ω m² in the ab plane and 7.88 along c, with a harmonic mean of 9.40.", "The remaining notes are on the crystal's structure and ground state.", "Started from a learned potential's guess instead, DFT relaxes the crystal into another form, with space group P6_3/m and 23.78 Å³ per atom, which is 20 meV per atom lower, and which the energy above the hull doesn't count."]}, "run_times": {"this_property": ["r²SCAN single point with band energies, 21 runs (14 atoms, 200 k-points): from 12 s (bands at 40 k-points) to 3.7 min (bands at 1,666 k-points) on 16 vCPUs (Intel Xeon), summing to 32 min.", "BoltzTraP2, band interpolation and Boltzmann transport, 5 runs (14 atoms): from 10 s (12 bands, 40 irreducible k-points) to 40 s (12 bands, 1,476 irreducible k-points) on 4 vCPUs (AMD EPYC), summing to 97 s.", "BoltzTraP2, band interpolation and Boltzmann transport, 2 runs (14 atoms, 13 bands): 96 s (4,186 irreducible k-points) and 9.4 min (11,664 irreducible k-points) on 32 vCPUs (AMD EPYC).", "Together these used 15 vCPU-hours."]}}